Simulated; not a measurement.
{"formula": "Sc4Pd2CuAu", "space_group": "R-3m", "property": "plasma frequency and Fermi velocity", "method": {"name": "r²SCAN", "program": "The DFT code and BoltzTraP2 26.3.1", "known_error": "In our tests on 28 metals, its plasma frequencies missed the measured ones by 13% in the median and were mostly too high, most of all in the magnets Fe and FeSn, at 1.7 and 2.6 times the measured."}, "notes": ["BoltzTraP2 interpolated the bands from 1030 irreducible k-points. The sums over the Fermi surface are at 300 K, without spin–orbit coupling. The plasma frequency is Drude's, unscreened. All electrons are taken to have one mean free path λ, which isn't calculated. Correlations that make electrons heavier are left out."], "values": {"plasma_frequency_eV": 5.37, "rms_fermi_velocity_1e5_m_per_s": 5.46, "resistivity_times_mean_free_path_1e-16_ohm_m2": 9.9, "lowest_plasma_frequency_eV": 5.34, "highest_plasma_frequency_eV": 5.44, "resistivity_times_mean_free_path_along_best_axis_1e-16_ohm_m2": 9.73, "resistivity_times_mean_free_path_along_worst_axis_1e-16_ohm_m2": 9.99}, "structure": {"cell": {"a": 4.669, "c": 22.938}, "sites": [["Sc", "6c", 0, 0, 0.1225], ["Sc", "6c", 0, 0, 0.3728], ["Pd", "6c", 0, 0, 0.2512], ["Cu", "3a", 0, 0, 0], ["Au", "3b", 0, 0, 0.5]], "relaxed_in": "r²SCAN", "starting_structure": "a calculated one from the Alexandria database"}, "ground_state": {"method": "r²SCAN", "program": "dft", "energy_above_hull_meV_per_atom": 11, "magnetic_order": "none"}, "notes_on_the_results": {"notes": ["The plasma frequency is 5.34 eV in the ab plane and 5.44 along c, with a root mean square of 5.37. On their own k-mesh, these sums have 0.67 states per eV and atom at the Fermi level.", "The resistivity times λ is 9.99 × 10⁻¹⁶ Ω m² in the ab plane and 9.73 along c, with a harmonic mean of 9.90."]}, "run_times": {"this_property": ["r²SCAN single point with band energies, 2 runs (8 atoms, 338 k-points): 18 s (bands at 58 k-points) and 21 s (bands at 144 k-points) on 4 vCPUs (AMD EPYC).", "r²SCAN single point with band energies, 5 runs (8 atoms, 338 k-points): from 13 s (bands at 396 k-points) to 21 s (bands at 1,030 k-points) on 16 vCPUs (AMD EPYC), summing to 79 s.", "BoltzTraP2, band interpolation and Boltzmann transport, 4 runs (8 atoms, 6 bands): from 6 s (58 irreducible k-points) to 12 s (1,030 irreducible k-points) on 4 vCPUs (AMD EPYC), summing to 34 s.", "Together these used 26 vCPU-minutes."]}}